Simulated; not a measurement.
{"formula": "GaWMoO6", "space_group": "Pc", "property": "Bader charges", "method": {"name": "r²SCAN+U (U = 3 eV on W and 2.7 eV on Mo), with Bader's analysis of the density", "program": "our DFT code", "known_error": "In our tests on over 100 crystals, our DFT code's and VASP's mean charges of an element differed by 0.01 e in the median, and by about 0.3 e at most, in perchlorates, where our DFT code's match a calculation with all the electrons."}, "notes": ["A Bader charge is not an oxidation state: in a salt it's usually smaller, and in an alloy it also counts how the atoms share the space.", "Our own script averages the atoms' charges, and gives any maximum of the density on a bond between two like atoms of a non-metal or metalloid to those atoms.", "The values leave out spin–orbit coupling.", "The remaining notes are on the crystal's structure and ground state.", "The gap in r²SCAN+U may be too narrow, but a U on Mo or W can also open a gap in a crystal that is really a metal.", "The magnetic orders were compared without spin–orbit coupling, which is strong on W, and can change which is lowest.", "r²SCAN+U can choose the wrong magnetic order, or give one to a crystal that really has none.", "With a U, an order of the d orbitals can distort a crystal far more than it really does."], "caution": "The crystal's structure or ground state is in some doubt; see the notes after the results.", "values": {"mean_charges_e": {"Ga": 2.04, "W": 2.91, "Mo": 2.42, "O": -1.23}, "mean_basin_volumes_Å3": {"Ga": 7.0, "W": 9.8, "Mo": 10.5, "O": 11.9}}, "structure": {"cell": {"a": 4.598, "b": 4.6, "c": 10.345, "beta": 115.74}, "sites": [["Ga", "2a", 0, 0.2484, 0], ["W", "2a", 0.3285, 0.2532, 0.3336], ["Mo", "2a", 0.665, 0.247, 0.6641], ["O", "2a", 0.0444, 0.0411, 0.838], ["O", "2a", 0.2966, 0.4573, 0.4951], ["O", "2a", 0.3586, 0.0571, 0.1658], ["O", "2a", 0.6353, 0.4482, 0.8342], ["O", "2a", 0.7005, 0.0561, 0.4988], ["O", "2a", 0.9744, 0.4424, 0.1663]], "relaxed_in": "r²SCAN+U (U = 3 eV on W and 2.7 eV on Mo)", "starting_structure": "a calculated one from the Alexandria database"}, "ground_state": {"method": "r²SCAN+U", "program": "our DFT code", "energy_above_hull_meV_per_atom": 39, "magnetic_order": "antiferromagnetic"}, "notes_on_the_results": {"notes": ["The remaining notes are on the crystal's structure and ground state.", "The crystal's relaxation began in space group P4_2nm with 18 atoms in the primitive cell, and didn't keep that symmetry.", "A U works against bonds between atoms of Mo or W, and favours moments in their place: in our tests with r²SCAN, it removed the pairs of MoO₂'s measured structure, and took the real La₂Mo₂O₇ from 9 to 67 meV per atom above the hull. Here such atoms have moments and lie near enough to bond, so those moments, the structure and any gap may be false, and the crystal may seem more stable than it is."]}, "run_times": {"this_property": ["Our DFT code, r²SCAN+U single point with Bader charges (36 atoms, 96 k-points, spin-polarised): 3.5 min on 16 vCPUs (AMD EPYC)."]}}